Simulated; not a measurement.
{"formula": "FeNi2Ir", "space_group": "I-4m2", "property": "relaxed structure and formation energy", "method": {"name": "r²SCAN", "program": "dft", "known_error": "On magnetic metals in our tests, it missed measured formation enthalpies by 0.08 eV per atom and volumes by 2% on average. Its competing phases and elements may have used any of our builds. Put on one zero, their energies agreed within 0.13 meV per atom in nine of ten, but about one magnetic run in fifty ended in another state."}, "notes": ["A learned potential took the relaxation's first steps, and DFT finished it. No distortion of lower symmetry was looked for, except any that an order of spins or orbitals brings, so the crystal may be unstable against one.", "The values with spin–orbit coupling rest on a further run, with no atom moved and the spins started along c. All the others leave it out.", "The hull is built from a list of measured and predicted phases of these elements, in the same method. Most of those were relaxed by a learned potential and then loosely by DFT, which in a few left the potential's cell as it was.", "In our tests the cohesive energies of 22 transition metals missed by 0.4 eV per atom on average, and a compound carries its elements' errors in proportion.", "The states at the Fermi level are averaged over about 0.1 eV.", "A label such as Ni1 counts that element's sites, in the structure's order.", "The formation energy is relative to ferromagnetic bcc Fe, ferromagnetic fcc Ni and fcc Ir.", "Our list of phases has no other structure of this formula, so none was compared.", "r²SCAN puts the magnetic metals Cr, Fe and Co too low in energy beside many of their compounds, so one that has been made can seem unstable, most of all where that element is among its competing phases. In our tests, the formation energies of CoSb, Co₂P, Zr₂Co, HfCo₂, FeGe, FeSi and Cr₃Si lay about 0.1 to 0.2 eV per atom above measured ones, but those of Pt's alloys with Cr or Fe (CrPt₃, FePt, FePt₃ and Fe₃Pt) lay about as far below.", "r²SCAN can give a metal moments that are too large, or that the real one lacks, and can choose the wrong order."], "values": {"formation_energy_eV_per_atom": -0.08, "energy_above_hull_meV_per_atom": 45, "cohesive_energy_eV_per_atom": 5.35, "band_gap_eV": 0.0, "states_at_fermi_level_per_eV_per_atom": 0.78, "unenhanced_sommerfeld_coefficient_mJ_per_K2_per_mol_of_atoms": 1.85, "density_g_per_cm3": 12.72, "volume_Å3_per_atom": 11.93, "magnetic_order": "antiferromagnetic", "kind_of_order_is_decided_in_this_method": true, "net_moment_μB_per_formula_unit": 0.0, "formation_energy_with_spin_orbit_eV_per_atom": -0.082, "band_gap_with_spin_orbit_eV": 0.0, "states_at_fermi_level_with_spin_orbit_per_eV_per_atom": 0.81, "dimensions_of_bonding": 3, "is_polar": false, "nearest_neighbours_Å": {"Fe–Ir": 2.55, "Fe–Ni": 2.55, "Ni–Ni": 2.55}, "neighbours": {"Fe": "8 Ni (4 at 2.55 and 4 at 2.59 Å) and 4 Ir at 2.55 Å [cuboctahedron]", "Ni1": "4 Ni at 2.55 Å, 4 Ir at 2.55 Å and 4 Fe at 2.59 Å [cuboctahedron]", "Ni2": "4 Fe at 2.55 Å, 4 Ni at 2.55 Å and 4 Ir at 2.59 Å [cuboctahedron]", "Ir": "4 Fe at 2.55 Å and 8 Ni (4 at 2.55 and 4 at 2.59 Å) [cuboctahedron]"}, "shortest_distances_of_other_pairs_Å": {"Fe–Fe": 3.67, "Ir–Ir": 3.67}, "lowest_mixture_of_other_formulas": [{"formula": "FeNi3", "space_group": "Pm-3m", "share_of_atoms": 0.667, "formation_energy_eV_per_atom": -0.13, "structure_is_from": "the Materials Project"}, {"formula": "FeIr7", "space_group": "Fm-3m", "share_of_atoms": 0.222, "formation_energy_eV_per_atom": -0.071, "structure_is_from": "Alexandria"}, {"formula": "FeIr", "space_group": "Pm-3m", "share_of_atoms": 0.111, "formation_energy_eV_per_atom": -0.2, "structure_is_by_analogy": true}], "energy_above_that_mixture_meV_per_atom": 45}, "structure": {"cell": {"a": 3.668, "c": 7.093}, "sites": [["Fe", "2a", 0, 0, 0], ["Ni", "2b", 0, 0, 0.5], ["Ni", "2c", 0, 0.5, 0.25], ["Ir", "2d", 0, 0.5, 0.75]], "relaxed_in": "r²SCAN", "before_relaxation": {"source": "a calculated one from the Alexandria database", "space_group": "I-4m2", "cell": {"a": 3.665, "c": 7.173}, "sites": [["Fe", "2a", 0, 0, 0], ["Ni", "2b", 0, 0, 0.5], ["Ni", "2c", 0, 0.5, 0.25], ["Ir", "2d", 0, 0.5, 0.75]]}}, "run_times": {"relaxation_and_ground_state": ["The learned potential PET-OMat, first guess at the structure, which DFT may not use (4 atoms): 9 s on 4 vCPUs (AMD EPYC).", "r²SCAN single point, 11 runs: from 9 s (4 atoms, 972 k-points, light settings) to 50 s (16 atoms, 256 k-points, spin-polarised, light settings) on 4 vCPUs (Intel Xeon), summing to 4.8 min.", "r²SCAN single point, 4 runs (spin-polarised): from 15 s (8 atoms, 512 k-points, light settings) to 53 s (16 atoms, 484 k-points) on 16 vCPUs (Intel Xeon), summing to 2.2 min.", "r²SCAN relaxation (4 atoms, 800 k-points, spin-polarised, 5 steps): 29 s on 4 vCPUs (Intel Xeon).", "r²SCAN relaxation, 4 runs (spin-polarised): from 28 s (8 atoms, 392 k-points, 5 steps) to 45 s (4 atoms, 4,500 k-points, 5 steps) on 16 vCPUs (Intel Xeon), summing to 2.3 min.", "r²SCAN single point with band energies (16 atoms, 484 k-points, bands at 141 k-points, spin-polarised): 75 s on 16 vCPUs (Intel Xeon).", "r²SCAN single point with density of states (16 atoms, 98 k-points, 784-point k-mesh for the density of states, spin-polarised): 29 s on 16 vCPUs (Intel Xeon).", "r²SCAN+SOC single point with density of states (16 atoms, 98 k-points, 784-point k-mesh for the density of states): 2.1 min on 16 vCPUs (Intel Xeon).", "Together these used 2.6 vCPU-hours."]}}